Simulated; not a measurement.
{"formula": "Pt2GaBi", "space_group": "P2_1/m", "property": "optical response and colour of a metal", "method": {"name": "r²SCAN", "program": "dft", "known_error": "In our tests on 21 metals, its reflectance near 633 nm missed the measured one by 4 percentage points in the median, but by 19 to 28 in copper, TiN and AuAl₂, and in an earlier test by 38 in VN."}, "notes": ["The spectrum is that of independent particles, without local fields or spin–orbit coupling. The free electrons' damping isn't calculated, but taken as 0.1 eV. The transitions between bands are smeared by 0.1 eV, and their lifetimes, which would smooth peaks and dips, are left out.", "A reflectance is a flat surface's at normal incidence, and the colour is that of its mirror reflection in daylight. They and ε are means over polarisations. The film is free-standing and has that mean ε, and the sunlight is AM1.5G. The sphere is far smaller than the wavelength, and a value for a range is a mean over photon energy.", "The lowest plasmon is taken as the first energy at which ε₁ rises through zero with an ε₂ under 2, or under 5 if that zero is sharp. The strongest peak of energy loss can lie far higher. Over 8 eV ε₁ often grazes zero, so the plasmon can be many eV wide, and another zero could have counted. Its energy hasn't been tested against measurement."], "structure": {"cell": {"a": 4.124, "b": 5.561, "c": 6.836, "beta": 96.61}, "sites": [["Pt", "4f", 0.2061, 0.0039, 0.2028], ["Ga", "2e", 0.6799, 0.25, 0.0916], ["Bi", "2e", 0.2599, 0.25, 0.587]], "relaxed_in": "r²SCAN", "starting_structure": "a calculated one from the Alexandria database"}, "values": {"unscreened_plasma_energy_of_free_electrons_eV": 5.45, "least_unscreened_plasma_energy_over_polarisations_eV": 4.42, "polarisation_of_plasmon_and_onset": "in the direction in which the crystal conducts best", "lowest_plasmon_eV": 13.14, "interband_onset_eV": null, "reflectance_percent": {"450 nm": 55, "550 nm": 59, "633 nm": 63, "650 nm": 65}, "permittivity_at_633_nm": {"ε1": -9.9, "ε2": 18}, "interband_ε2": {"0.5 eV": 75, "0.75 eV": 48, "1 eV": 40, "1.25 eV": 39, "1.5 eV": 32, "2 eV": 17, "3 eV": 12, "5 eV": 8.8}, "plasmonic_quality_−ε1/ε2_at_633_nm": 0.55, "colour_CIELAB": {"L*": 82, "a*": 1, "b*": 4, "C*": 4}, "sunlight_absorbed_by_an_opaque_piece_percent": 34, "daylight_through_a_10_nm_film_percent": 25, "width_of_hyperbolic_range_eV": 0.0, "absorption_of_a_small_sphere_in_water_um2_per_um3": {"400 to 700 nm": 16, "700 to 1350 nm": 3.9}, "mean_interband_ε2_from_800_to_2500_nm": 44}, "ground_state": {"method": "r²SCAN", "program": "dft", "energy_above_hull_meV_per_atom": 30, "magnetic_order": "none"}, "notes_on_the_results": {"notes": ["The free electrons' plasma energy is 5.45 eV (6.2 at 22° from a, 5.5 at 28° from c and 4.4 along b). The plasmon is given for light polarised in the direction in which the crystal conducts best. With the transitions between bands, the lowest plasmon lies at 13.14 eV, where that polarisation's ε₁ rises through zero and ε₂, with the free electrons' part, is 1.6.", "For light polarised in the direction in which the crystal conducts best, the ε₂ of the transitions between bands is already over 1 at 0.3 eV, the lowest energy that is looked at, so no onset is given. A clear window, in which it stays under 1 just above the plasmon, is looked for only where the plasmon lies under 5 eV.", "At 633 nm, by axis, ε is −18 + 20i at 31° from c, −9.7 + 19i at 38° from a and −2.4 + 15i along b. Depending on the polarisation, the reflectance runs from 52 to 73%, a contrast of 21 points.", "The absorption of a small sphere of it in water has no strong, clear peak between 0.5 and 5 eV, but rises to 60 μm² per μm³ by 5 eV. The sphere's plasmon needs ε₁ near −3.5 and a small ε₂.", "From 2.10 eV to 4.31 eV, ε₁ is negative for one polarisation and positive for another. But to count as hyperbolic it has to be larger in size than ε₂ in both, and no such range is 0.05 eV wide. Within that stretch it comes nearest at 3.32 eV, where ε is −5.1 + 10i perpendicular to the bc plane and 2.4 + 13i along b."]}, "run_times": {"this_property": ["r²SCAN single point with independent-particle optics (8 atoms, 400 k-points, 200-point k-mesh for the optics, 132 bands, k·p interpolation between the k-points): 1.7 min on 4 vCPUs (AMD EPYC)."]}}